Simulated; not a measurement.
{"formula": "W2MoS6", "space_group": "P-6m2", "property": "relaxed structure and formation energy", "method": {"name": "r²SCAN+rVV10", "program": "our DFT code", "known_error": "On layered crystals in our tests, it missed measured formation enthalpies by 0.08 eV per atom and volumes by 1.9% on average. Its competing phases and elements may have used any of our builds. Put on one zero, their energies agreed within 0.13 meV per atom in nine of ten, but about one magnetic run in fifty ended in another state."}, "notes": ["A learned potential took the relaxation's first steps, and DFT finished it. No distortion of lower symmetry was looked for, except any that an order of spins or orbitals brings, so the crystal may be unstable against one.", "The values with spin–orbit coupling rest on a further run, with no atom moved. All the others leave it out. In our tests on six compounds, our DFT code and VASP differed by 0.01 eV per atom on average in the coupling's effect on the formation energy.", "The hull is built from a list of measured and predicted phases of these elements, in the same method. Most of those were relaxed by a learned potential and then loosely by DFT, which in a few left the potential's cell as it was.", "In our tests the cohesive energies of 22 transition metals missed by 0.4 eV per atom on average, and a compound carries its elements' errors in proportion.", "A label such as S1 counts that element's sites, in the structure's order.", "Through its 6 S, W shares edges with 6 W. Through its 6 S, Mo shares edges with 6 Mo.", "The formation energy is relative to bcc W, bcc Mo and orthorhombic S₈."], "caution": "Some of these results are doubtful; see the notes after them.", "values": {"formation_energy_eV_per_atom": -0.933, "energy_above_hull_meV_per_atom": 8, "cohesive_energy_eV_per_atom": 5.52, "band_gap_eV": 1.05, "gap_is_direct": false, "least_direct_gap_eV": 1.58, "density_g_per_cm3": 6.49, "volume_Å3_per_atom": 18.66, "magnetic_order": "none", "formation_energy_with_spin_orbit_eV_per_atom": -0.916, "band_gap_with_spin_orbit_eV": 1.03, "least_direct_gap_with_spin_orbit_eV": 1.35, "dimensions_of_bonding": 2, "is_polar": false, "nearest_neighbours_Å": {"Mo–S": 2.4, "W–S": 2.41}, "neighbours": {"W": "6 S at 2.41 Å and 6 W at 3.17 Å [WS₆ trigonal prism]", "Mo": "6 S at 2.40 Å and 6 Mo at 3.17 Å [MoS₆ trigonal prism]", "S1": "3 Mo at 2.40 Å", "S2": "3 W at 2.41 Å", "S3": "3 W at 2.41 Å"}, "lowest_mixture_of_other_formulas": [{"formula": "WS2", "space_group": "P6_3/mmc", "share_of_atoms": 0.667, "formation_energy_eV_per_atom": -0.916, "structure_is_from": "the Materials Project"}, {"formula": "MoS2", "space_group": "P6_3/mmc", "share_of_atoms": 0.333, "formation_energy_eV_per_atom": -0.991, "structure_is_from": "the Materials Project"}], "energy_above_that_mixture_meV_per_atom": 8}, "structure": {"cell": {"a": 3.17, "c": 19.291}, "sites": [["W", "2g", 0, 0, 0.3231], ["Mo", "1c", "1/3", "2/3", 0], ["S", "2g", 0, 0, 0.0807], ["S", "2h", "1/3", "2/3", 0.2421], ["S", "2h", "1/3", "2/3", 0.4041]], "relaxed_in": "r²SCAN+rVV10", "before_relaxation": {"source": "a calculated one from the Alexandria database", "space_group": "P-6m2", "cell": {"a": 3.19, "c": 21.523}, "sites": [["W", "2g", 0, 0, 0.3272], ["Mo", "1c", "1/3", "2/3", 0], ["S", "2g", 0, 0, 0.0727], ["S", "2h", "1/3", "2/3", 0.2542], ["S", "2h", "1/3", "2/3", 0.4003]]}}, "notes_on_the_results": {"notes": ["In a separate calculation of its elastic constants at 0 K, a strain lowered the structure's energy, so it came out mechanically unstable. These values are for it undistorted.", "The strongest bonds, judged by their lengths, form layers, and the shortest contact between those is S–S at 3.61 Å.", "No moments survive from a start with parallel spins.", "The band gap is indirect, from A to K. The least direct gap lies at H.", "At its size, the gap in r²SCAN+rVV10 is typically 20 to 40% too narrow, by our tests, and can be under half the real one."]}, "run_times": {"relaxation_and_ground_state": ["The learned potential PET-MAD, first guess at the structure, which DFT may not use (9 atoms): 14 s on 4 vCPUs (AMD EPYC).", "Our DFT code, r²SCAN+rVV10 single point, 2 runs (9 atoms): 7 s (36 k-points) and 15 s (98 k-points, spin-polarised) on 4 vCPUs (AMD EPYC).", "Our DFT code, r²SCAN+rVV10 relaxation (9 atoms, 98 k-points, 7 steps): 20 s on 4 vCPUs (AMD EPYC).", "Our DFT code, r²SCAN+rVV10 relaxation (9 atoms, 288 k-points, 2 steps): 7 s on 16 vCPUs (AMD EPYC).", "Our DFT code, r²SCAN+rVV10 single point with band energies, 2 runs (9 atoms, 98 k-points): 10 s (bands at 15 k-points) and 18 s (bands at 67 k-points) on 4 vCPUs (AMD EPYC).", "Our DFT code, r²SCAN+rVV10+SOC single point with band energies (9 atoms, 36 k-points, bands at 11 k-points): 17 s on 4 vCPUs (AMD EPYC).", "Together these used 8.6 vCPU-minutes."]}}